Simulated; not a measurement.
{"formula": "BaAu2GaGe", "space_group": "P4/nmm", "property": "electric field gradients and quadrupole couplings", "method": {"name": "r²SCAN", "program": "dft", "known_error": "In our tests on 74 crystals, 83 quadrupole couplings of various elements lay typically 10% from the measured ones, and within 25% four times in five, though small ones can be far off."}, "notes": ["Spin–orbit coupling is left out, which can move the gradients at and beside Au. In our tests it moved some heavy elements' by next to nothing, and Bi's in Bi₂Se₃ by over half."], "caution": "Some of these results are doubtful; see the notes after them.", "structure": {"origin_choice": 2, "cell": {"a": 4.738, "c": 10.193}, "sites": [["Ba", "2c", 0.25, 0.25, 0.2554], ["Au", "2a", 0.75, 0.25, 0], ["Au", "2c", 0.25, 0.25, 0.6248], ["Ga", "2c", 0.25, 0.25, 0.8853], ["Ge", "2b", 0.75, 0.25, 0.5]], "relaxed_in": "r²SCAN", "starting_structure": "a calculated one from the Open Quantum Materials Database"}, "values": {"sites": null}, "ground_state": {"method": "r²SCAN", "program": "dft", "energy_above_hull_meV_per_atom": 16, "magnetic_order": "none"}, "notes_on_the_results": {"notes": ["The gradients are for atoms at rest. Vzz is the tensor's principal value of largest size, in 10²¹ V/m², and η its asymmetry. C_Q is the size of eQVzz/h, for ¹⁹⁷Au, which has spin 3/2 and Q = +547 mb (Stone, IAEA, INDC(NDS)-0833, 2021). A site's number counts its element's sites in the structure's order. None is given as a value, since a gradient at Au didn't settle.", "At Au1, Vzz = +22.8 along c and η = 0, so ¹⁹⁷Au has C_Q = 302 MHz and its NQR line at 151 MHz.", "The gradient at Au2 didn't settle, since its Vzz of about +1.65 changes by 0.53 on a coarser mesh of k-points.", "By Löwdin's projections, Au1's d orbitals hold 9.62 electrons, and dxy + dx²−y² − (dxz + dyz)/2 − dz² is −0.03, with z along the axis of Vzz. These counts move charge from anions to cations, so they compare only between sites with like neighbours, and to about 0.03 electron. A positive imbalance makes Vzz more positive, but uneven p orbitals, which aren't counted, often outweigh it.", "Vzz at other sites: Ba +0.23, Ga −2.22, Ge −9.28. Vzz at Ba is unsure, since it changes much with the k-points.", "At another element's site that isn't called unsure, a coarser mesh of k-points may change the gradient by up to a quarter, or by 0.04 × 10²¹ V/m² where it is small."]}, "run_times": {"this_property": ["r²SCAN single point with electric field gradients (10 atoms, 1,728 k-points, 800 eV cutoff): 44 s on 16 vCPUs (AMD EPYC).", "r²SCAN single point with electric field gradients (10 atoms, 784 k-points, 800 eV cutoff): 1.8 min on 4 vCPUs (AMD EPYC).", "r²SCAN single point (10 atoms, 384 k-points): 41 s on 4 vCPUs (AMD EPYC).", "Together these used 22 vCPU-minutes."]}}